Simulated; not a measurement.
{"formula": "LaIr", "space_group": "P6_3/mmc", "property": "optical response and colour of a metal", "method": {"name": "r²SCAN", "program": "dft", "known_error": "In our tests on 21 metals, its reflectance near 633 nm missed the measured one by 4 percentage points in the median, but by 19 to 28 in copper, TiN and AuAl₂, and in an earlier test by 38 in VN."}, "notes": ["The spectrum is that of independent particles, without local fields or spin–orbit coupling. The free electrons' damping isn't calculated, but taken as 0.1 eV. The transitions between bands are smeared by 0.1 eV, and their lifetimes, which would smooth peaks and dips, are left out.", "A reflectance is a flat surface's at normal incidence, and the colour is that of its mirror reflection in daylight. They and ε are means over polarisations. The film is free-standing and has that mean ε, and the sunlight is AM1.5G. The sphere is far smaller than the wavelength, and a value for a range is a mean over photon energy. The dip is the lowest clear local minimum from 390 to 750 nm, and its place is only rough.", "r²SCAN misplaces the f levels of La, so the transitions from or to them are unreliable.", "The lowest plasmon is taken as the first energy at which ε₁ rises through zero with an ε₂ under 2, or under 5 if that zero is sharp. The strongest peak of energy loss can lie far higher. Over 8 eV ε₁ often grazes zero, so the plasmon can be many eV wide, and another zero could have counted. Its energy hasn't been tested against measurement."], "structure": {"cell": {"a": 4.475, "c": 5.786}, "sites": [["La", "2c", "1/3", "2/3", 0.25], ["Ir", "2a", 0, 0, 0]], "relaxed_in": "r²SCAN", "starting_structure": "a calculated one from the Alexandria database"}, "values": {"unscreened_plasma_energy_of_free_electrons_eV": 3.29, "least_unscreened_plasma_energy_over_polarisations_eV": 3.15, "polarisation_of_plasmon_and_onset": "along c", "lowest_plasmon_eV": 9.79, "interband_onset_eV": null, "reflectance_percent": {"450 nm": 46, "550 nm": 47, "633 nm": 43, "650 nm": 42}, "permittivity_at_633_nm": {"ε1": 13, "ε2": 10}, "dip_in_reflectance": {"wavelength_nm": 660, "reflectance_percent": 42}, "interband_ε2": {"0.5 eV": 46, "0.75 eV": 43, "1 eV": 24, "1.25 eV": 18, "1.5 eV": 11, "2 eV": 11, "3 eV": 15, "5 eV": 12}, "colour_CIELAB": {"L*": 74, "a*": -4, "b*": 0, "C*": 4}, "sunlight_absorbed_by_an_opaque_piece_percent": 51, "daylight_through_a_10_nm_film_percent": 25, "width_of_hyperbolic_range_eV": 0.0, "absorption_of_a_small_sphere_in_water_um2_per_um3": {"400 to 700 nm": 11, "700 to 1350 nm": 6.5}, "mean_interband_ε2_from_800_to_2500_nm": 28}, "ground_state": {"method": "r²SCAN", "program": "dft", "energy_above_hull_meV_per_atom": 0, "magnetic_order": "none"}, "notes_on_the_results": {"notes": ["The free electrons' plasma energy is 3.29 eV (3.2 across c and 3.6 along c). The plasmon is given for light polarised along c, where the crystal conducts best. That polarisation's ε₁ first rises through zero at 0.41 eV, but with an ε₂ of 60 that is too damped to count as a plasmon. The lowest zero that is sharp, or has little loss, is the plasmon at 9.79 eV.", "Up to 8 eV, the mean ε₂ of the transitions between bands has local peaks of 51 at 0.6 eV, 20 at 2.4 eV and 19 at 3.7 eV. For light polarised along c, the ε₂ of the transitions between bands is already over 1 at 0.3 eV, the lowest energy that is looked at, so no onset is given. A clear window, in which it stays under 1 just above the plasmon, is looked for only where the plasmon lies under 5 eV.", "The absorption of a small sphere of it in water has no strong, clear peak between 0.5 and 5 eV, but rises to 46 μm² per μm³ by 5 eV. The sphere's plasmon needs ε₁ near −3.5 and a small ε₂.", "From 1.01 eV to 1.92 eV, ε₁ is negative for one polarisation and positive for another, and that is the widest of several such stretches. But to count as hyperbolic it has to be larger in size than ε₂ in both, and no such range is 0.05 eV wide. Within that stretch it comes nearest at 1.40 eV, where ε is 5.8 + 9.3i across c and −13 + 21i along c."]}, "run_times": {"this_property": ["r²SCAN single point with independent-particle optics (4 atoms, 800 k-points, 63 empty bands, k·p interpolation between the k-points): 16 min on 4 vCPUs (AMD EPYC)."]}}